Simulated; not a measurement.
{"formula": "CsScGeBr6", "space_group": "P312", "property": "orbital make-up of the electronic states", "method": {"name": "r²SCAN+rVV10, with Löwdin's projections of the states", "program": "our DFT code", "known_error": "In our tests on 61 crystals, our DFT code and VASP agreed within 0.05 eV on a centre and 1 point on a share nine times in ten, but another choice of orbitals often changes a share by 10 to 60% of itself, and typically moves a centre by 0.1 eV, or by 0.3 for an early metal's d and 0.7 for a metal's p."}, "notes": ["Our DFT code projects the states on free atoms' orbitals, made orthogonal by Löwdin's method, and our own script averages over energy, so counts and shares are approximate.", "A shell's centre is the mean energy of the middle 80% of its filled states, over all its element's atoms, and its marks are the means around their 10% and 90% points. Its count includes its share of the bonds, so a formally empty shell has one too.", "Energies are from the valence-band top, and states are counted down to −17 eV. A shell may have gaps between its marks, so its centre is a mean and needn't be a level. Weight in a distant band can pull a mark far out, and the centre too.", "The shares of the highest filled and the lowest empty state are means over any states that are degenerate with them. Those within 0.3 eV can differ, since a flatter band nearby can outweigh that state.", "The rest of the states lies in shells that aren't named, such as most elements' outer s, or in no orbital, as between the atoms. Most metals' empty p shells aren't projected on, so their neighbours' counts and shares take in part of that weight.", "The empty d shell of Cs isn't projected on, so the other atoms' shares take in part of that weight.", "The d shell of Sc is wide enough to take in part of the neighbours' states, so its weight in the filled states can be too high.", "These states are calculated without spin–orbit coupling, which would split Br 4p and Cs 5p.", "The remaining notes are on the crystal's structure and ground state.", "The gap of a halide in r²SCAN+rVV10 is typically 25 to 35% too narrow, by our tests."], "values": {"filled_shells": {"Cs 5p": {"electrons_per_atom": 6.0, "centre_eV": -7.32, "lower_mark_eV": -7.4, "upper_mark_eV": -7.1}, "Sc 3d": {"electrons_per_atom": 1.5, "centre_eV": null, "lower_mark_eV": null, "upper_mark_eV": -1.3}, "Ge 4s": {"electrons_per_atom": 2.0, "centre_eV": -5.75, "lower_mark_eV": -8.7, "upper_mark_eV": 0.0}, "Ge 4p": {"electrons_per_atom": 1.6, "centre_eV": null, "lower_mark_eV": null, "upper_mark_eV": -2.1}, "Br 4p": {"electrons_per_atom": 5.4, "centre_eV": -2.03, "lower_mark_eV": -3.4, "upper_mark_eV": -1.0}}, "shares_within_0.3_eV_of_the_valence_band_top_percent": {"Br 4p": 71, "Ge 4s": 23, "Sc 3d": 4, "the rest": 1}, "shares_within_0.3_eV_of_the_conduction_band_bottom_percent": {"Sc 3d": 86, "Br 4p": 8, "Ge 4p": 3, "the rest": 3}, "shares_of_the_highest_filled_state_percent": {"Br 4p": 72, "Ge 4s": 23, "Sc 3d": 3, "the rest": 1}, "shares_of_the_lowest_empty_state_percent": {"Sc 3d": 86, "Br 4p": 6, "Ge 4p": 5, "the rest": 3}}, "structure": {"cell": {"a": 7.011, "c": 8.038}, "sites": [["Cs", "1a", 0, 0, 0], ["Sc", "1d", "1/3", "2/3", 0.5], ["Ge", "1f", "2/3", "1/3", 0.5], ["Br", "6l", 0.0143, 0.3723, 0.6923]], "relaxed_in": "r²SCAN+rVV10", "starting_structure": "a calculated one from the Alexandria database"}, "ground_state": {"method": "r²SCAN+rVV10", "program": "our DFT code", "energy_above_hull_meV_per_atom": 48, "magnetic_order": "none"}, "notes_on_the_results": {"notes": ["Part of Sc 3d lies far down, among the s bands, which pull its lower mark down to −9.4 eV, and can pull its centre too, which comes out at −2.58 eV, so neither is given as a value.", "Part of Ge 4p lies far down, among the s bands, which pull its lower mark down to −14.2 eV, and can pull its centre too, which comes out at −4.29 eV, so neither is given as a value.", "The highest energy at which Cs 5p holds most of the states is −7.27 eV, with no empty range between that and the next filled states."]}, "run_times": {"this_property": ["Our DFT code, r²SCAN+rVV10 single point with density of states (9 atoms, 48 k-points, 567-point k-mesh for the density of states): 17 s on 16 vCPUs (Intel Xeon)."]}}